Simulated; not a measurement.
{"formula": "TaBO4", "space_group": "I4_1/amd", "property": "relaxed structure and formation energy", "method": {"name": "r²SCAN", "program": "dft", "known_error": "On oxides and halides in our tests, it missed measured formation enthalpies by 0.07 eV per atom and volumes by 1% on average. Its competing phases and elements may have used any of our builds. Put on one zero, their energies agreed within 0.13 meV per atom in nine of ten, but about one magnetic run in fifty ended in another state."}, "notes": ["A learned potential took the relaxation's first steps, and DFT finished it. No distortion of lower symmetry was looked for, except any that an order of spins or orbitals brings, so the crystal may be unstable against one.", "The values with spin–orbit coupling rest on a further run, with no atom moved. All the others leave it out.", "The hull is built from a list of measured and predicted phases of these elements, in the same method. Most of those were relaxed by a learned potential and then loosely by DFT, which in a few left the potential's cell as it was.", "In our tests the cohesive energies of 22 transition metals missed by 0.4 eV per atom on average, and a compound carries its elements' errors in proportion.", "The formation energy is relative to bcc Ta, α-rhombohedral B and O₂ molecules.", "In a wide-gap oxide of Ti, V, Nb, Ta, Mo or W, the gap in r²SCAN is typically 0 to 15% below the measured edge of absorption, by our tests."], "values": {"formation_energy_eV_per_atom": -2.931, "energy_above_hull_meV_per_atom": 0, "cohesive_energy_eV_per_atom": 7.18, "band_gap_eV": 4.04, "gap_is_direct": false, "least_direct_gap_eV": 4.07, "density_g_per_cm3": 8.0, "volume_Å3_per_atom": 8.84, "magnetic_order": "none", "formation_energy_with_spin_orbit_eV_per_atom": -2.927, "band_gap_with_spin_orbit_eV": 4.04, "least_direct_gap_with_spin_orbit_eV": 4.07, "dimensions_of_bonding": 3, "is_polar": false, "nearest_neighbours_Å": {"B–O": 1.47, "Ta–O": 2.04}, "neighbours": {"Ta": "8 O (4 at 2.04 and 4 at 2.10 Å)", "B": "4 O at 1.47 Å", "O": "1 B at 1.47 Å and 2 Ta at 2.04 and 2.10 Å"}, "shortest_distances_of_other_pairs_Å": {"Ta–Ta": 3.4}, "lowest_mixture_of_other_formulas": [{"formula": "Ta2O5", "space_group": "C2/c", "share_of_atoms": 0.583, "formation_energy_eV_per_atom": -3.09, "structure_is_by_analogy": true}, {"formula": "B2O3", "space_group": "P3_121", "share_of_atoms": 0.417, "formation_energy_eV_per_atom": -2.544, "structure_is_from": "the Materials Project"}], "energy_above_that_mixture_meV_per_atom": -68}, "measured": ["Measured at an unlisted temperature: a = 6.213 Å and c = 5.486 Å (Doklady Akademii Nauk SSSR 90, 781, 1953; COD 1511288). The relaxed volume is 0.2% larger. In the measured cell, the relaxed fractional coordinates put every atom within 0.06 Å of its measured place.", "Measured: density 7.86 g/cm³ (behierite).", "Measured: volume 8.82 Å³/atom (diffraction)."], "structure": {"origin_choice": 2, "cell": {"a": 6.223, "c": 5.481}, "sites": [["Ta", "4a", 0, 0.75, 0.125], ["B", "4b", 0, 0.25, 0.375], ["O", "16h", 0, 0.0715, 0.1997]], "relaxed_in": "r²SCAN", "before_relaxation": {"source": "a measured one from the Crystallography Open Database", "space_group": "I4_1/amd", "origin_choice": 2, "cell": {"a": 6.213, "c": 5.486}, "sites": [["Ta", "4a", 0, 0.75, 0.125], ["B", "4b", 0, 0.25, 0.375], ["O", "16h", 0, 0.08, 0.195]]}}, "notes_on_the_results": {"notes": ["Through its 8 O, Ta shares edges with 4 Ta and 2 B, and corners with 4 B. Through its 4 O, B shares edges with 2 Ta, and corners with 4 Ta.", "Learned potentials relaxed some other structures of this formula and put them higher, and DFT didn't calculate them. The nearest is in space group I-4, and is estimated to lie about 205 meV per atom higher.", "The relaxed crystal is itself among the listed phases, one from the Materials Project, and the Materials Project or the COD lists a sample in its space group.", "No moments survive from a start with parallel spins.", "The band gap is indirect, from a point near k = (0, 0, 0.2) to a point near k = (0.17, 0.17, 0). The least direct gap lies at Γ. Here k is in the reciprocal axes of the conventional cell."]}, "run_times": {"relaxation_and_ground_state": ["r²SCAN single point, 3 runs (12 atoms): from 4 s (5×5×5 k-mesh, spin-polarised) to 15 s (7×7×7 k-mesh) on 4 vCPUs, summing to 25 s.", "r²SCAN relaxation (12 atoms, 5×5×5 k-mesh, 6 steps): 7 s on 4 vCPUs (Intel Xeon).", "r²SCAN single point with band energies, 2 runs (12 atoms, 5×5×5 k-mesh): 3 s (bands at 17 k-points) and 6 s (bands at 60 k-points) on 4 vCPUs.", "r²SCAN+SOC single point with band energies (12 atoms, 4×4×4 k-mesh, bands at 10 k-points): 7 s on 4 vCPUs (AMD EPYC 9R45).", "Together these used 3.2 vCPU-minutes."]}}